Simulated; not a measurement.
{"formula": "Sc4Zr3O12", "space_group": "P1", "property": "spontaneous polarisation and its reversal", "method": {"name": "r²SCAN, by the Berry phase along a path from a relaxed non-polar structure, at 0 K", "program": "The DFT code, with our own scripts for that structure, the path, the branch and the barrier", "known_error": "The error of these figures isn't known, since our tests against measurement counted no such run."}, "notes": ["Of six far references that were found, DFT was given only the two that a learned potential, PET-OMat, chose after relaxing each itself. No value here is the potential's.", "References were sought only in the crystal's primitive cell. An antipolar order that needs a larger cell wasn't tried, and could lie far lower, even below the crystal.", "The search can miss a real ferroelectric, as in our tests it did NaNO₂, which reverses by turning its groups.", "The remaining notes are on the crystal's structure and ground state.", "The gap in r²SCAN is typically 20 to 30% too narrow, by our tests."], "caution": "Some of these results are doubtful; see the notes after them.", "values": {"spontaneous_polarisation_μC_per_cm2": null, "switching_barrier_upper_bound_meV_per_atom": null, "polar_well_depth_upper_bound_meV_per_atom": null, "ideal_switching_field_upper_bound_MV_per_cm": null}, "structure": {"cell": {"a": 6.148, "b": 6.172, "c": 12.327, "alpha": 99.58, "beta": 99.46, "gamma": 99.53}, "sites": [["Sc", "1a", 0, 0, 0], ["Sc", "1a", -0.0036, 1.0004, 0.4964], ["Sc", "1a", 0.2786, 0.214, 0.3143], ["Sc", "1a", 0.4565, 0.7519, 0.9606], ["Sc", "1a", 0.5304, 0.2878, 0.0876], ["Sc", "1a", 0.5275, 0.2788, 0.5841], ["Sc", "1a", 0.7449, 0.9214, 0.7268], ["Sc", "1a", 0.816, 0.4629, 0.3524], ["Zr", "1a", 0.1322, 0.5998, 0.6533], ["Zr", "1a", 0.1349, 0.6007, 0.1558], ["Zr", "1a", 0.2754, 0.2128, 0.8136], ["Zr", "1a", 0.4465, 0.7428, 0.4632], ["Zr", "1a", 0.7478, 0.9195, 0.2256], ["Zr", "1a", 0.8236, 0.4719, 0.8517], ["O", "1a", 0.0364, 0.6647, 0.9961], ["O", "1a", 0.0547, 0.667, 0.4943], ["O", "1a", 0.0765, 0.9292, 0.2027], ["O", "1a", 0.08, 0.9204, 0.7092], ["O", "1a", 0.1988, 0.286, 0.1084], ["O", "1a", 0.1977, 0.2773, 0.617], ["O", "1a", 0.2158, 0.5406, 0.8192], ["O", "1a", 0.2352, 0.5471, 0.3163], ["O", "1a", 0.3167, 0.0249, 0.4445], ["O", "1a", 0.3166, 0.0271, 0.9418], ["O", "1a", 0.4545, 0.7101, 0.1262], ["O", "1a", 0.4558, 0.7009, 0.6283], ["O", "1a", 0.5606, 0.1808, 0.2462], ["O", "1a", 0.5592, 0.1841, 0.7476], ["O", "1a", 0.559, 0.4283, 0.4488], ["O", "1a", 0.5593, 0.4272, 0.9443], ["O", "1a", 0.707, 0.7851, 0.3674], ["O", "1a", 0.7129, 0.7837, 0.8648], ["O", "1a", 0.7196, 0.0301, 0.0673], ["O", "1a", 0.7156, 0.0203, 0.5669], ["O", "1a", 0.811, 0.5082, 0.6855], ["O", "1a", 0.81, 0.5276, 0.1884], ["O", "1a", 0.9563, 0.1883, 0.8686], ["O", "1a", 0.957, 0.1844, 0.3671]], "relaxed_in": "r²SCAN", "starting_structure": "a calculated one from the Materials Project"}, "ground_state": {"method": "r²SCAN", "program": "dft", "energy_above_hull_meV_per_atom": 20, "magnetic_order": "none"}, "notes_on_the_results": {"notes": ["This run failed a check, so its figures are only in these notes, as calculated, and aren't given as values. The route that was found is so long and so high that it says little of the crystal's own polarisation.", "The polarisation came out as 86.7 μC/cm², along [−0.87 −1 0.06]. The polarisation is the change from the reference, a non-polar structure halfway to the reversed crystal, on the one branch that the Berry phase follows over 11 points of a path from there to the crystal, which are interpolated and not relaxed. It is the charge that this route carries, and one that moves other atoms, or turns whole molecules, can give another size or the opposite sign.", "Relaxed with its symmetry held, the reference has space group P-1, and came out 281 meV per atom above the crystal.", "With its own axes and origin, it has a = 6.393 Å, b = 6.397 Å, c = 11.767 Å, alpha = 89.32°, beta = 84.97° and gamma = 80.82°, with Sc at 1a (0, 0, 0), Sc at 1f (0.5, 0, 0.5), Sc at 2i (0.1138, 0.4698, 0.3456), Sc at 2i (0.1697, 0.2077, 0.7966), Sc at 2i (0.2574, 0.955, 0.239), Zr at 1b (0, 0, 0.5), Zr at 1h (0.5, 0.5, 0.5), Zr at 2i (0.2781, 0.4235, 0.0502), Zr at 2i (0.3613, 0.717, 0.7577), O at 1c (0, 0.5, 0), O at 1g (0, 0.5, 0.5), O at 2i (0.0381, 0.8344, 0.3464), O at 2i (0.0863, 0.8988, 0.8272), O at 2i (0.1584, 0.5018, 0.7284), O at 2i (0.1749, 0.7554, 0.1228), O at 2i (0.2392, 0.1583, 0.4314), O at 2i (0.2641, 0.1499, 0.9601), O at 2i (0.297, 0.264, 0.2063), O at 2i (0.3031, 0.7824, 0.5504), O at 2i (0.4079, 0.5607, 0.9052), O at 2i (0.4237, 0.5356, 0.3415) and O at 2i (0.4319, 0.0441, 0.7061).", "From the reference to the crystal, the crystal's sites move along the polarisation by Sc1 −0.24, Sc2 +0.92, Sc3 −0.01, Sc4 +1.63, Sc5 +1.88, Sc6 +0.78, Sc7 +1.01, Sc8 +0.99, Zr1 +0.08, Zr2 +0.32, Zr3 −0.29, Zr4 +0.24, Zr5 +1.00, Zr6 −0.50, O1 −0.54, O2 +0.81, O3 −0.44, O4 −0.14, O5 −0.46, O6 −0.41, O7 −0.01, O8 −0.22, O9 +0.78, O10 −0.48, O11 −0.32, O12 −0.38, O13 +0.75, O14 +0.49, O15 +1.05, O16 −0.39, O17 +0.09, O18 +0.10, O19 −0.26, O20 −0.01, O21 +0.22, O22 +0.15, O23 −0.29 and O24 −0.09 Å, measured from the mean of the O atoms. The largest shift in any direction is 2.02 Å, of Zr.", "Barrier to reversal: at most 671 meV per atom, at 45% of the way from the crystal to the reference. The points between the two are interpolated and not relaxed, so the hump may be far smaller or absent on a better path, and another route could be easier. Without the hump, the barrier would be the reference's own height.", "Ideal switching field: at most 433 MV/cm, from the path's steepest slope of the energy against the polarisation, with the whole crystal turning over at once. Real crystals switch at far lower fields, by moving the walls between domains, if they don't break down first.", "The path has a gap at every point that was calculated, and the reference's is 1.75 eV.", "Another reference, in space group P-1, lies 218 meV per atom above the crystal, so the polar well is at most that deep. Its unrelaxed path's barrier is 869 meV per atom. By that route the polarisation would be 76.8 μC/cm² along [−0.43 1 0.24], since other atoms end in other places, and so more or less charge is carried across the crystal.", "The search found only far references, which take a large shear, or a shift of over 1.2 Å for some atom or 0.56 Å as a root mean square. A real crystal may well not switch by so long a route.", "A path with a barrier of over 300 meV per atom doesn't show that a field could reverse the crystal."]}, "run_times": {"this_property": ["The learned potential PET-OMat, screening of polarisation-switching paths (38 atoms, 6 paths): 42 s on 4 vCPUs (Intel Xeon).", "r²SCAN relaxation, 4 runs (38 atoms, 24 k-points): from 19 s (2 steps) to 91 s (14 steps) on 16 vCPUs (Intel Xeon), summing to 3.2 min.", "r²SCAN single point, 2 runs (38 atoms, 96 k-points): 41 to 47 s each on 16 vCPUs.", "r²SCAN single point with band energies, 4 runs (38 atoms, 24 k-points): from 10 s (bands at 15 k-points) to 56 s (bands at 113 k-points) on 16 vCPUs, summing to 1.9 min.", "r²SCAN single point with Berry-phase polarisation, 22 runs (38 atoms): from 12 s to 55 s (both of those: 48 k-points) on 16 vCPUs, summing to 12 min.", "Together these used 5.1 vCPU-hours."]}}